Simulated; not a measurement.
{"formula": "TiRh5Al4", "space_group": "P4/mmm", "property": "relaxed structure and formation energy", "method": {"name": "r²SCAN", "program": "dft", "known_error": "On alloys and other crystals with few anions or none in our tests, it missed measured formation enthalpies by 0.05 eV per atom and volumes by 1.5% on average. Its competing phases and elements may have used any of our builds. Put on one zero, their energies agreed within 0.13 meV per atom in nine of ten, but about one magnetic run in fifty ended in another state."}, "notes": ["A learned potential took the relaxation's first steps, and DFT finished it. No distortion of lower symmetry was looked for, except any that an order of spins or orbitals brings, so the crystal may be unstable against one.", "The hull is built from a list of measured and predicted phases of these elements, in the same method. Most of those were relaxed by a learned potential and then loosely by DFT, which in a few left the potential's cell as it was.", "In our tests the cohesive energies of 22 transition metals missed by 0.4 eV per atom on average, and a compound carries its elements' errors in proportion.", "The states at the Fermi level are averaged over about 0.1 eV.", "A label such as Rh1 counts that element's sites, in the structure's order.", "The formation energy is relative to ω-Ti (lower in r²SCAN than its usual form), fcc Rh and fcc Al.", "Our list of phases has no other structure of this formula, so none was compared."], "structure": {"cell": {"a": 2.938, "c": 15.675}, "sites": [["Ti", "1a", 0, 0, 0], ["Rh", "1d", 0.5, 0.5, 0.5], ["Rh", "2h", 0.5, 0.5, 0.1115], ["Rh", "2h", 0.5, 0.5, 0.3079], ["Al", "2g", 0, 0, 0.2081], ["Al", "2g", 0, 0, 0.403]], "relaxed_in": "r²SCAN", "before_relaxation": {"source": "a calculated one from the Alexandria database", "space_group": "P4/mmm", "cell": {"a": 2.956, "c": 15.846}, "sites": [["Ti", "1a", 0, 0, 0], ["Rh", "1d", 0.5, 0.5, 0.5], ["Rh", "2h", 0.5, 0.5, 0.1111], ["Rh", "2h", 0.5, 0.5, 0.3075], ["Al", "2g", 0, 0, 0.2075], ["Al", "2g", 0, 0, 0.4029]]}}, "values": {"formation_energy_eV_per_atom": -1.098, "energy_above_hull_meV_per_atom": 33, "cohesive_energy_eV_per_atom": 5.72, "band_gap_eV": 0.0, "states_at_fermi_level_per_eV_per_atom": 0.35, "unenhanced_sommerfeld_coefficient_mJ_per_K2_per_mol_of_atoms": 0.82, "density_g_per_cm3": 8.22, "volume_Å3_per_atom": 13.53, "magnetic_order": "none", "dimensions_of_bonding": 3, "is_polar": false, "nearest_neighbours_Å": {"Rh–Al": 2.56, "Ti–Rh": 2.72}, "neighbours": {"Ti": "8 Rh at 2.72 Å and 4 Ti at 2.94 Å", "Rh1": "8 Al at 2.57 Å and 6 Rh (4 at 2.94 and 2 at 3.01 Å)", "Rh2": "4 Al at 2.57 Å, 4 Ti at 2.72 Å and 5 Rh (4 at 2.94 and 1 at 3.08 Å)", "Rh3": "8 Al (4 at 2.56 and 4 at 2.60 Å) and 6 Rh (4 at 2.94, 1 at 3.01 and 1 at 3.08 Å)", "Al1": "8 Rh (4 at 2.57 and 4 at 2.60 Å) and 4 Al at 2.94 Å", "Al2": "8 Rh (4 at 2.56 and 4 at 2.57 Å) and 4 Al at 2.94 Å"}, "shortest_distances_of_other_pairs_Å": {"Ti–Al": 3.26}, "lowest_mixture_of_other_formulas": [{"formula": "RhAl", "space_group": "Pm-3m", "share_of_atoms": 0.6, "formation_energy_eV_per_atom": -1.167, "structure_is_from": "the Materials Project"}, {"formula": "Rh2TiAl", "space_group": "I4/mmm", "share_of_atoms": 0.4, "formation_energy_eV_per_atom": -1.077, "structure_is_from": "OQMD"}], "energy_above_that_mixture_meV_per_atom": 33}, "notes_on_the_results": {"notes": ["No lower state came from starting with parallel or opposed spins. The first, coarse run had moments, which died in the relaxation."]}, "run_times": {"relaxation_and_ground_state": ["The learned potential PET-MAD, first guess at the structure, which DFT may not use (10 atoms): 10 s on 4 vCPUs (Intel Xeon).", "r²SCAN single point, 6 runs (10 atoms): from 8 s (288 k-points, light settings) to 21 s (288 k-points, spin-polarised, light settings) on 4 vCPUs (AMD EPYC), summing to 89 s.", "r²SCAN single point, 4 runs (20 atoms, 144 k-points, spin-polarised, light settings): 9 to 19 s each on 16 vCPUs (AMD EPYC), summing to 57 s.", "r²SCAN relaxation, 3 runs (10 atoms): from 10 s (676 k-points, 4 steps) to 24 s (324 k-points, spin-polarised, 8 steps) on 16 vCPUs (AMD EPYC), summing to 55 s.", "r²SCAN single point with band energies (10 atoms, 507 k-points, bands at 169 k-points): 7 s on 16 vCPUs (AMD EPYC).", "Together these used 38 vCPU-minutes."]}}